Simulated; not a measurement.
{"material": "amorphous SiO₂/largely crystalline HfO₂ with an oxide layer of 75% Ge and 25% Ta", "family": "dipole layers between amorphous silica and largely crystalline hafnia", "design": {"dopant": "Ta", "codopant": "Ge", "share": 75}, "added_cations_1e14_per_cm2": {"Ge": 5.44, "Ta": 1.81}, "method": "Learned potentials made this structure. NEP89 quenched the two films, and PET-MAD relaxed them, and then, with every mass set to 25 u, melted the middle of the stack at 5000 K, held it at 3200 K for 4.5 ps, cooled it to 1400 K in 9 ps and then to 100 K, and relaxed it. r²SCAN at 500 eV (PAW, Γ point, dipole correction) then relaxed it for up to 12 steps, towards 0.12 eV/Å. Atoms tagged 0 stayed where the potentials put them, and those tagged 2 moved as one body. The undoped stacks' and crystalline oxides' values were calculated beforehand in the DFT code, with the same PAW files. A threshold shift is the vacuum step of a blank, which is the same stack with a layer of HfO₂, less this stack's.", "check_against_measurements": "This method missed its check: for six elements, differences between mean shifts were 0.32 V off, where 0.25 was allowed and predicting no change gives 0.44. That supports a large change's direction, and not its size. The other quantities are unchecked. No measured shift was compared for Ge.", "limits": "There is no silicon channel, gate metal or fixed charge, and the layer was put at the interface by hand. The potentials have no explicit long-range electrostatics. PET-MAD's energies favour large dipoles more than r²SCAN's do, so it probably exaggerates differences between layers. The slab's free faces can set its gap. The melt's height is fixed by an assumed volume for each oxide, which the added thickness mostly repeats.", "note": "This is one small glass. Its step scatters from glass to glass by 0.6 to 1.2 V, depending on the layer, so only the mean of many is a prediction. A state's shares are as the DFT code divides it among the atoms, and another division would give other shares.", "zero_of_the_shifts": "The blank only adds HfO₂ to HfO₂, which should shift nothing, yet its vacuum step lies 0.26 ± 0.05 V from that of the stack with no layer, for an unknown cause. So the zero of these shifts is unsure by about that much, and those from the blank were mostly more negative than the measured ones. This layer's mean shift is negative from the blank and positive from the stack with no layer, so the calculation doesn't show which way it moves a threshold.", "threshold_shift_of_all_cells_V": {"mean": -0.209, "standard_error": 0.072, "cells": 126, "mean_from_the_stack_with_no_layer": 0.06}, "r2SCAN": {"vacuum_step_hafnia_less_silica_eV": -1.381, "slab_gap_eV": 4.312, "highest_filled_state_shares": {"Si": 0.0, "O": 0.95, "Hf": 0.05, "Ge": 0.0, "Ta": 0.0}, "lowest_empty_state_shares": {"Si": 0.02, "O": 0.52, "Hf": 0.12, "Ge": 0.2, "Ta": 0.15}, "threshold_shift_V": -0.536, "largest_force_left_eV_per_angstrom": 0.099, "dopants": {"Ge": {"effective_coordination_number": 4.04, "oxygen_bond_angstrom": 1.766, "share_of_its_oxygens_on_Si": 0.38, "share_of_its_oxygens_on_Hf": 0.29}, "Ta": {"effective_coordination_number": 4.82, "oxygen_bond_angstrom": 1.917, "share_of_its_oxygens_on_Si": 0.1, "share_of_its_oxygens_on_Hf": 0.5}}, "Si_O_Si_bridges": 43, "oxygens_on_one_Si": 10, "O_O_bonds": 0}, "structure_from_the_learned_potentials": {"cell_angstrom": [10.5, 10.5, 29.0], "elements": "Si Si O O Si O Si O O O O O Si O O O Si O O O O Si O O Si O O O O O Si O O O O O O Si O O Si O O O Si O O O O O O Si O Si O O O Si O Si Si O Si Si Si Si Si O Si O Si O O O O Hf O Hf O O Hf O O Hf Hf Hf O Hf Hf O Hf O O O O O O O O Hf Hf O O O Hf Hf O Hf O O O O O Hf O O Hf Hf O O O Hf O O O O O Hf O O O Hf Hf O O O O Hf Hf Hf O O O O O O O Ge Ge O Ge Ge O O O Ge O O O O O O O Ta Ge O O Ta O", "tags": "1110110010101001010011110011100110001110111001110010000001111010000001102221222211111211211112222121222122122211211222111121112111222122112121211111111111111111111111111", "positions_angstrom": [[9.988, 7.008, 12.798], [9.844, 4.449, 11.32], [9.491, 7.775, 9.834], [8.092, 8.083, 7.643], [0.122, 2.53, 8.941], [7.17, 7.089, 10.578], [3.524, 4.917, 7.668], [3.116, 3.634, 6.724], [2.27, 8.198, 9.895], [4.098, 6.416, 5.177], [4.178, 3.777, 11.372], [0.769, 2.7, 5.748], [2.528, 0.691, 12.136], [2.774, 8.664, 6.147], [2.64, 6.227, 7.31], [7.738, 1.636, 9.578], [5.498, 5.743, 5.809], [0.074, 3.706, 10.077], [1.29, 6.825, 5.221], [4.812, 10.078, 5.741], [4.759, 8.998, 10.284], [3.655, 5.19, 10.75], [10.283, 5.964, 11.591], [2.612, 0.104, 10.638], [6.309, 0.128, 5.935], [5.06, 5.32, 7.315], [4.722, 6.415, 10.972], [2.298, 5.747, 11.424], [3.349, 4.732, 9.234], [6.863, 2.955, 7.378], [2.055, 2.389, 6.704], [5.284, 2.135, 9.341], [1.965, 10.235, 13.371], [10.346, 6.828, 7.562], [1.585, 2.335, 8.262], [8.13, 5.674, 8.656], [1.42, 1.866, 12.128], [8.82, 0.82, 10.492], [6.334, 2.408, 11.804], [6.619, 6.899, 5.753], [10.478, 2.094, 12.848], [10.169, 1.102, 9.594], [5.943, 8.33, 12.653], [3.594, 10.123, 8.176], [2.75, 7.057, 5.916], [8.258, 4.615, 11.096], [6.121, 4.494, 9.932], [8.161, 9.83, 10.609], [6.418, 1.572, 5.176], [9.166, 7.465, 5.321], [9.308, 1.262, 12.019], [3.431, 10.082, 6.569], [10.021, 4.987, 5.81], [7.791, 7.989, 6.036], [2.642, 0.963, 6.206], [6.151, 4.342, 5.202], [6.517, 0.387, 7.52], [4.83, 7.945, 11.544], [9.582, 6.292, 14.162], [3.308, 9.489, 9.679], [5.493, 3.145, 10.619], [9.66, 3.036, 7.731], [7.361, 5.496, 10.084], [9.029, 7.041, 8.482], [10.364, 6.546, 5.951], [6.956, 3.012, 5.745], [6.589, 1.735, 8.405], [8.534, 3.008, 5.348], [9.867, 3.431, 6.156], [10.095, 3.65, 12.689], [8.332, 8.244, 10.886], [7.341, 9.453, 5.482], [5.949, 7.382, 23.818], [8.342, 9.131, 21.811], [3.142, 0.381, 23.766], [3.029, 5.469, 19.617], [5.62, 2.132, 22.007], [9.758, 0.378, 22.296], [5.949, 0.382, 23.818], [3.092, 9.132, 21.809], [9.239, 5.72, 15.99], [9.575, 3.769, 20.218], [1.088, 5.852, 19.157], [3.184, 2.094, 19.621], [0.198, 3.92, 18.513], [7.093, 9.131, 23.396], [7.637, 4.439, 16.154], [8.197, 2.198, 19.705], [4.507, 7.382, 22.292], [4.274, 3.884, 20.111], [3.277, 9.108, 19.576], [3.362, 6.02, 17.645], [2.448, 3.912, 15.112], [5.62, 5.631, 22.006], [3.091, 2.132, 21.809], [0.7, 0.378, 23.822], [3.091, 5.635, 21.809], [4.765, 3.83, 16.695], [8.39, 3.882, 23.77], [7.846, 5.883, 19.73], [1.845, 5.628, 23.396], [5.949, 3.882, 23.82], [0.37, 9.13, 22.008], [4.71, 9.112, 18.142], [7.094, 5.631, 23.397], [1.845, 2.129, 23.396], [2.807, 8.187, 15.596], [7.094, 2.13, 23.397], [0.699, 3.879, 23.824], [3.14, 3.881, 23.765], [8.502, 7.354, 16.98], [4.437, 10.054, 14.85], [8.341, 2.132, 21.812], [6.54, 7.888, 17.394], [3.92, 7.295, 20.166], [3.141, 7.382, 23.768], [9.757, 7.379, 22.297], [4.508, 3.882, 22.292], [4.383, 0.326, 20.181], [6.848, 2.122, 17.917], [1.865, 3.586, 19.554], [10.376, 7.345, 18.365], [0.369, 5.629, 22.01], [7.004, 7.719, 19.548], [1.156, 10.283, 16.416], [9.42, 7.397, 20.171], [0.369, 2.13, 22.012], [5.692, 0.444, 18.484], [2.897, 1.488, 15.441], [1.923, 0.371, 19.404], [0.701, 7.379, 23.821], [1.846, 9.128, 23.396], [9.757, 3.879, 22.297], [7.242, 9.711, 17.848], [8.39, 7.382, 23.771], [8.39, 0.38, 23.769], [7.009, 0.51, 20.025], [8.27, 9.378, 19.696], [4.509, 0.383, 22.294], [0.388, 0.529, 18.16], [5.62, 9.132, 22.006], [9.58, 0.482, 20.175], [8.341, 5.633, 21.812], [3.45, 8.149, 12.39], [0.635, 6.729, 16.542], [6.342, 5.864, 18.061], [1.329, 2.329, 17.352], [5.575, 1.574, 13.138], [1.097, 2.874, 15.672], [9.244, 5.462, 18.271], [2.326, 7.177, 16.902], [5.841, 9.255, 14.165], [5.272, 2.759, 14.384], [9.567, 2.13, 18.236], [8.799, 8.034, 12.407], [3.9, 2.95, 15.44], [4.027, 1.1, 12.509], [1.861, 8.256, 18.326], [4.184, 1.658, 18.009], [7.1, 3.99, 19.47], [0.859, 7.874, 12.728], [10.48, 4.138, 16.329], [9.832, 9.292, 18.336], [2.543, 10.065, 15.146], [2.067, 7.49, 11.539], [6.635, 0.271, 13.637], [0.168, 1.92, 14.477], [6.445, 3.999, 17.49], [6.321, 8.204, 15.443]]}, "structure_after_r2SCAN": {"cell_angstrom": [10.5, 10.5, 29.0], "elements": "Si Si O O Si O Si O O O O O Si O O O Si O O O O Si O O Si O O O O O Si O O O O O O Si O O Si O O O Si O O O O O O Si O Si O O O Si O Si Si O Si Si Si Si Si O Si O Si O O O O Hf O Hf O O Hf O O Hf Hf Hf O Hf Hf O Hf O O O O O O O O Hf Hf O O O Hf Hf O Hf O O O O O Hf O O Hf Hf O O O Hf O O O O O Hf O O O Hf Hf O O O O Hf Hf Hf O O O O O O O Ge Ge O Ge Ge O O O Ge O O O O O O O Ta Ge O O Ta O", "tags": "1110110010101001010011110011100110001110111001110010000001111010000001102221222211111211211112222121222122122211211222111121112111222122112121211111111111111111111111111", "positions_angstrom": [[10.001, 6.976, 12.706], [9.843, 4.425, 11.3], [9.486, 7.797, 9.818], [8.092, 8.083, 7.643], [0.116, 2.495, 8.923], [7.165, 7.076, 10.552], [3.524, 4.917, 7.668], [3.116, 3.634, 6.724], [2.264, 8.186, 9.891], [4.098, 6.416, 5.177], [4.201, 3.755, 11.364], [0.769, 2.7, 5.748], [2.57, 0.71, 12.043], [2.774, 8.664, 6.147], [2.64, 6.227, 7.31], [7.748, 1.646, 9.56], [5.498, 5.743, 5.809], [0.052, 3.644, 10.076], [1.29, 6.825, 5.221], [4.812, 10.078, 5.741], [4.762, 8.959, 10.221], [3.655, 5.151, 10.736], [10.311, 5.947, 11.485], [2.632, 0.123, 10.553], [6.309, 0.128, 5.935], [5.06, 5.32, 7.315], [4.726, 6.377, 10.895], [2.324, 5.713, 11.446], [3.326, 4.698, 9.226], [6.863, 2.955, 7.378], [2.055, 2.389, 6.704], [5.281, 2.108, 9.338], [1.998, 10.184, 13.2], [10.346, 6.828, 7.562], [1.585, 2.335, 8.262], [8.13, 5.674, 8.656], [1.467, 1.89, 12.049], [8.825, 0.796, 10.444], [6.38, 2.409, 11.781], [6.619, 6.899, 5.753], [10.515, 2.063, 12.772], [10.163, 1.043, 9.523], [5.99, 8.283, 12.535], [3.594, 10.123, 8.176], [2.75, 7.057, 5.916], [8.255, 4.617, 11.112], [6.143, 4.46, 9.906], [8.125, 9.828, 10.582], [6.418, 1.572, 5.176], [9.166, 7.465, 5.321], [9.344, 1.242, 11.95], [3.431, 10.082, 6.569], [10.021, 4.987, 5.81], [7.791, 7.989, 6.036], [2.642, 0.963, 6.206], [6.151, 4.342, 5.202], [6.517, 0.387, 7.52], [4.85, 7.898, 11.465], [9.565, 6.187, 14.011], [3.309, 9.465, 9.65], [5.51, 3.126, 10.607], [9.66, 3.036, 7.731], [7.366, 5.48, 10.077], [9.029, 7.041, 8.482], [10.364, 6.546, 5.951], [6.956, 3.012, 5.745], [6.589, 1.735, 8.405], [8.534, 3.008, 5.348], [9.867, 3.431, 6.156], [10.117, 3.624, 12.667], [8.311, 8.246, 10.857], [7.341, 9.453, 5.482], [6.029, 7.228, 23.552], [8.421, 8.977, 21.545], [3.221, 0.227, 23.5], [3.142, 5.316, 19.365], [5.7, 1.978, 21.742], [9.838, 0.224, 22.031], [6.028, 0.228, 23.553], [3.172, 8.979, 21.543], [9.308, 5.514, 15.806], [9.642, 3.625, 19.97], [1.209, 5.706, 18.879], [3.248, 1.945, 19.325], [0.314, 3.783, 18.321], [7.173, 8.977, 23.13], [7.703, 4.266, 15.917], [8.278, 2.037, 19.445], [4.587, 7.228, 22.026], [4.383, 3.711, 19.818], [3.365, 8.958, 19.325], [3.488, 5.914, 17.405], [2.56, 3.811, 15.037], [5.7, 5.477, 21.74], [3.171, 1.979, 21.544], [0.779, 0.224, 23.556], [3.171, 5.481, 21.544], [4.8, 3.738, 16.634], [8.469, 3.729, 23.505], [7.952, 5.728, 19.48], [1.925, 5.475, 23.131], [6.028, 3.729, 23.554], [0.45, 8.976, 21.743], [4.806, 8.939, 17.905], [7.174, 5.477, 23.131], [1.924, 1.975, 23.131], [2.901, 8.046, 15.348], [7.174, 1.977, 23.131], [0.779, 3.726, 23.559], [3.22, 3.727, 23.499], [8.584, 7.178, 16.794], [4.52, 10.02, 14.764], [8.421, 1.979, 21.546], [6.609, 7.716, 17.19], [4.013, 7.148, 19.916], [3.221, 7.228, 23.502], [9.837, 7.225, 22.031], [4.588, 3.729, 22.027], [4.475, 0.2, 19.899], [6.93, 1.962, 17.676], [1.951, 3.464, 19.418], [10.472, 7.205, 18.1], [0.449, 5.476, 21.744], [7.09, 7.57, 19.337], [1.251, 10.139, 16.232], [9.517, 7.239, 19.905], [0.448, 1.976, 21.746], [5.782, 0.282, 18.213], [2.874, 1.394, 15.242], [2.005, 0.21, 19.194], [0.781, 7.225, 23.556], [1.926, 8.974, 23.13], [9.837, 3.725, 22.032], [7.331, 9.541, 17.608], [8.47, 7.228, 23.505], [8.47, 0.226, 23.503], [7.097, 0.347, 19.768], [8.35, 9.215, 19.436], [4.588, 0.229, 22.028], [0.452, 0.383, 17.98], [5.699, 8.978, 21.74], [9.672, 0.336, 19.909], [8.421, 5.48, 21.546], [3.495, 8.105, 12.35], [0.732, 6.581, 16.287], [6.457, 5.709, 17.855], [1.477, 2.196, 17.248], [5.639, 1.501, 13.072], [1.236, 2.702, 15.531], [9.358, 5.295, 18.032], [2.418, 7.026, 16.65], [5.899, 9.191, 14.045], [5.382, 2.587, 14.408], [9.647, 1.983, 17.985], [8.825, 8.03, 12.36], [3.97, 2.799, 15.399], [4.082, 1.086, 12.414], [1.959, 8.116, 18.076], [4.246, 1.464, 17.69], [7.198, 3.829, 19.232], [0.881, 7.825, 12.707], [10.588, 3.964, 16.155], [9.924, 9.142, 18.096], [2.601, 9.926, 14.954], [2.095, 7.456, 11.521], [6.706, 0.186, 13.512], [0.213, 1.803, 14.375], [6.538, 3.843, 17.286], [6.374, 8.078, 15.258]]}, "run_times": ["melt and quench of 2 cells with the learned potential PET-MAD, 64 runs (169 atoms): 2,138 to 6,758 s each on 4 vCPUs (AMD EPYC, Intel Xeon).", "r²SCAN relaxation, 127 runs (169 atoms): 109 to 902 s each on 16 vCPUs (AMD EPYC, Intel Xeon).", "HSE06 single point, 4 runs (169 atoms): 449 to 876 s each on 16 vCPUs (AMD EPYC, Intel Xeon)."]}